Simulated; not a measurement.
{"formula": "LiAg2ZnCl6", "space_group": "P1", "property": "electric field gradients and quadrupole couplings", "method": {"name": "r²SCAN", "program": "dft", "known_error": "In our tests on 74 crystals, 83 quadrupole couplings of various elements lay typically 10% from the measured ones, and within 25% four times in five, though small ones can be far off."}, "notes": ["The gradients are for atoms at rest. Vzz is the tensor's principal value of largest size. A coupling is the size of eQVzz/h, for the isotope's tabulated quadrupole moment Q (Stone, IAEA, INDC(NDS)-0833, 2021). A site's number counts its element's sites in the structure's order."], "caution": "Some of these results are doubtful; see the notes after them.", "structure": {"cell": {"a": 6.395, "b": 6.536, "c": 6.72, "alpha": 108.8, "beta": 90.84, "gamma": 118.81}, "sites": [["Li", "1a", 0, 0, 0], ["Ag", "1a", 0.2447, 0.54, 0.8345], ["Ag", "1a", 0.7501, 0.536, 0.3249], ["Zn", "1a", 0.4447, 1.001, 0.4885], ["Cl", "1a", 0.1499, 0.0247, 0.6602], ["Cl", "1a", 0.3442, 0.0185, 0.1677], ["Cl", "1a", 0.4914, 0.7055, 0.5647], ["Cl", "1a", 0.6516, 0.682, 0.0614], ["Cl", "1a", 0.8257, 0.3705, 0.5934], ["Cl", "1a", 0.9967, 0.3794, 0.0952]], "relaxed_in": "r²SCAN", "starting_structure": "a calculated one from the Alexandria database"}, "values": {"sites": {"Li": {"Vzz_1e21_V_per_m2": 0.08, "asymmetry": 0.34, "isotope": "7Li", "quadrupole_coupling_size_MHz": 0.075, "highest_NQR_line_MHz": 0.038}, "Ag1": {"Vzz_1e21_V_per_m2": -2.95, "asymmetry": 0.7}, "Ag2": {"Vzz_1e21_V_per_m2": -2.95, "asymmetry": 0.6}, "Zn": {"Vzz_1e21_V_per_m2": 3.94, "asymmetry": 0.38, "isotope": "67Zn", "quadrupole_coupling_size_MHz": 11.6, "highest_NQR_line_MHz": 3.4}, "Cl1": {"Vzz_1e21_V_per_m2": 9.93, "asymmetry": 0.44, "Vzz_axis": "towards a neighbouring Zn", "isotope": "35Cl", "quadrupole_coupling_size_MHz": 19.6, "highest_NQR_line_MHz": 10.1}, "Cl2": {"Vzz_1e21_V_per_m2": 10.1, "asymmetry": 0.45, "Vzz_axis": "towards a neighbouring Zn", "isotope": "35Cl", "quadrupole_coupling_size_MHz": 20.0, "highest_NQR_line_MHz": 10.3}, "Cl3": {"Vzz_1e21_V_per_m2": -14.3, "asymmetry": 0.17, "Vzz_axis": "at 89° to its shortest bond (to Zn)", "isotope": "35Cl", "quadrupole_coupling_size_MHz": 28.2, "highest_NQR_line_MHz": 14.2}, "Cl4": {"Vzz_1e21_V_per_m2": 16.2, "asymmetry": 0.53, "Vzz_axis": "at 89° to its shortest bond (to Li)", "isotope": "35Cl", "quadrupole_coupling_size_MHz": 32.1, "highest_NQR_line_MHz": 16.8}, "Cl5": {"Vzz_1e21_V_per_m2": -14.4, "asymmetry": 0.42, "Vzz_axis": "at 88° to its shortest bond (to Zn)", "isotope": "35Cl", "quadrupole_coupling_size_MHz": 28.5, "highest_NQR_line_MHz": 14.7}, "Cl6": {"Vzz_1e21_V_per_m2": 16.5, "asymmetry": 0.49, "Vzz_axis": "at 70° to its shortest bond (to Li)", "isotope": "35Cl", "quadrupole_coupling_size_MHz": 32.6, "highest_NQR_line_MHz": 16.9}}}, "ground_state": {"method": "r²SCAN", "program": "dft", "energy_above_hull_meV_per_atom": 45, "magnetic_order": "none"}, "notes_on_the_results": {"notes": ["By Löwdin's projections, Cl4's p orbital along the axis of Vzz holds 1.70 electrons, and the two across it 1.94 each on average; Cl5's p orbital along the axis of Vzz holds 1.98 electrons, and the two across it 1.79 each on average; Cl6's p orbital along the axis of Vzz holds 1.70 electrons, and the two across it 1.94 each on average. These counts move charge from anions to cations, so they compare only between sites with like neighbours, and to about 0.03 electron. In our tests such counts followed large changes of a gradient, but not always those of about 10%.", "At Li, Ag1, Ag2 and Zn, a coarser mesh of k-points may change the gradient by up to a quarter, or by 0.04 × 10²¹ V/m² where it is small.", "The remaining notes are on the crystal's structure and ground state.", "By the formula's charges, there are holes on its Ag or its anions, which r²SCAN may spread too far. So the real crystal may have moments or a gap, as most other salts with such holes do in our calculations."]}, "run_times": {"this_property": ["r²SCAN single point with electric field gradients, 2 runs (10 atoms): 59 s (800 k-points) and 2.2 min (1,848 k-points) on 16 vCPUs (Intel Xeon).", "r²SCAN single point (10 atoms, 448 k-points): 67 s on 16 vCPUs (Intel Xeon).", "Together these used 69 vCPU-minutes."]}}